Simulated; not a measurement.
{"formula": "TlTiWO5F", "space_group": "Ima2", "property": "spin–orbit splittings at the band edges", "method": {"name": "r²SCAN with spin–orbit coupling", "program": "dft", "known_error": "In our tests on 11 semiconductors with no atom heavier than tellurium, r²SCAN's split-off energies were typically 5% under the measured ones (in Carrier and Wei, arXiv:cond-mat/0403409), while its gaps are usually too narrow, and its spin splittings have had only one test against measurement (Sakano et al., arXiv:1205.3005)."}, "notes": ["The bands, and so the gap, were made self-consistent with spin–orbit coupling, with no atom moved.", "The ground state's gap with the coupling is from another run, whose band edges were sought in another way.", "Coordinates of k are in the reciprocal axes of the conventional cell.", "The remaining notes are on the crystal's structure and ground state.", "In a wide-gap oxide of Ti, V, Nb, Ta, Mo or W, the gap in r²SCAN is typically 0 to 15% below the measured edge of absorption, by our tests."], "structure": {"cell": {"a": 7.243, "b": 10.176, "c": 7.394}, "sites": [["Tl", "4b", 0.25, 0.1402, 0], ["Ti", "4b", 0.25, 0.7309, 0.358], ["W", "4a", 0, 0, 0.5907], ["O", "4b", 0.25, 0.064, 0.6171], ["O", "8c", 0.0634, 0.6218, 0.3005], ["O", "8c", 0.0658, 0.6269, 0.935], ["F", "4b", 0.25, 0.6815, 0.618]], "relaxed_in": "r²SCAN", "starting_structure": "a calculated one from the Materials Project"}, "values": {"r²SCAN_gap_without_the_coupling_eV": 3.39, "r²SCAN_gap_with_the_coupling_eV": 3.32, "valence_top_at": "near k = (0.35, 0.5, 0.49)", "conduction_bottom_at": "near k = (0.17, 0, 0)", "valence_spin_splitting_meV": 12, "conduction_spin_splitting_meV": 87, "conduction_spin_splitting_coefficient_α_eV_Å": 0.27}, "ground_state": {"method": "r²SCAN", "program": "dft", "energy_above_hull_meV_per_atom": 22, "magnetic_order": "none"}, "notes_on_the_results": {"notes": ["Without the coupling, neither edge is a threefold level that lies clear of the other bands, so no split-off energy is given.", "Spins at the valence edge: the band's two branches lie 12 meV apart. The edge is a valley away from the k-points at which time reversal makes them meet, so it has no linear coefficient. Of such points the band comes nearest to the edge at the zone-boundary point k = (0.5, 0.5, 0), 21 meV lower, near which its branches part by 2αk, with α of 0.12 eV Å roughly along [0 1 0] and next to nothing across it.", "Spins at the conduction edge: the band's two branches lie 87 meV apart. The edge lies 0.145 Å⁻¹ from Γ, where time reversal makes them meet, and 30 meV lower than the band there. Near Γ they part by 2αk, with a linear coefficient α of 0.27 eV Å along [1 0 0], 0.08 along [0 1 0], and next to nothing at right angles to both. The spins keep mostly to one axis, along [0 1 0]. Their component along it makes up 94% of their squared length, with each direction of k weighted by its splitting squared. Rashba's pattern makes up 74% of the spins' squared length, with the same weights."]}, "run_times": {"this_property": ["r²SCAN+SOC single point with band energies (18 atoms, 45 k-points, with a search for the band edges over many further k-points): 32 s on 16 vCPUs (AMD EPYC)."]}}